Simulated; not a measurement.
{"fragment": "RuF4", "formula": "RuF4", "face": "RuAl(110)", "about": "Part of a network of reactions for the thermal atomic layer deposition of RuAl on itself. The slab was cut from the crystal at rev-vdW-DF2's lattice (a = 2.993 Å), and is 6.3 Å thick, with its lowest 50% of atoms held and Al and Ru outermost. In rev-vdW-DF2 its surface energy is 42% above that of the lowest face that was tried, (100), at chemical potentials midway between those of the film's equilibria with its two neighbouring solids. In rev-vdW-DF2's tests of this slab with Cl, CO and an adatom, a finer k-mesh than the energies' moved an energy of adsorption by up to 0.007 eV (0.4%), a wider cell (where the site was the same) by 0.01 eV (0.6%), and more held layers by 0.05 eV (2.7%), where the percentages are of those energies' mean size. The clean slab has no moment in rev-vdW-DF2, but r²SCAN+rVV10 has a magnetic state that is 1 meV an atom lower, which isn't used.", "method": "Plane-wave PAW DFT. rev-vdW-DF2 made the structures and vibrations, from starts that learned potentials proposed, and r²SCAN+rVV10, optB88-vdW and RPBE are single points on those structures. optB88-vdW is close kin to rev-vdW-DF2, so their agreement shows little, and RPBE has no dispersion, so it binds large fragments too weakly. A star marks what is adsorbed. Each fragment is alone in its cell on a clean face, where a film that grows is crowded and rough. Energies are electronic, with no zero-point energy unless they say so. The slab is Al32Ru32, with its lowest 32 atoms held, in a cell of 1.01 nm² by 22.5 Å, with a dipole correction. Its k-mesh is 2×2 shifted for structures and 3×3 for energies, which are extrapolated from a Gaussian smearing of 0.2 eV. Each energy had a search for lower electronic states. rev-vdW-DF2's also tested for a magnet, and the other methods have spin only where it found one. Free molecules and solids were relaxed in rev-vdW-DF2 too, in cells and meshes of their own, and each method has one cutoff for them and the slab. Atoms count as bonded within 1.22 times the sum of their covalent radii plus 0.1 Å, and hollows of different stacking aren't told apart. Wavenumbers are with the slab held still, so by the reduced mass the stretch of a bond to one of its atoms is too low, by up to about half where that atom is much the lighter.", "search": "The learned potential PET-MAD relaxed 112 starts, which were made by docking it at random sites. It then tried 96 changes to the lowest. Another learned potential relaxed 144 more starts. DFT relaxed 5 of the proposed structures.", "known_errors": ["Against 9 binding energies of H, O and small molecules on Ru, Rh and Ir, derived from measurements, the mean absolute error was 0.33 eV (29% of the mean size) in rev-vdW-DF2, 0.49 (43%) in r²SCAN+rVV10, 0.33 (29%) in optB88-vdW and 0.29 (25%) in RPBE. In rev-vdW-DF2, all of them were too strong. RPBE's error is mostly that of NH₃ and two alkanes, which it binds too weakly or not at all. In rev-vdW-DF2, 7 differences between them of over 0.2 eV (0.61 on average) were 25% off, and 100% had the right sign. So rev-vdW-DF2 missed our pass mark (0.2 eV and 25%, with differences under 50% off and 85% right in sign). Trends between faces are barely tested. No measured case had a halogen, a precursor or a large ligand, or was on Mo or a compound.", "In all 26 whole reactions that were checked against tabulated enthalpies (of metal halides, carbonyls and RuO₄), all four methods put the way from the gaseous precursor to the film too far uphill, by a mean 1.6 to 1.9 eV a molecule (47% to 57% of the mean size). Their spread doesn't show this error, and how it's shared among the steps is unknown.", "A random 75 early fragments were searched again, about three times as hard and from another seed. In rev-vdW-DF2 that found a state over 0.1 eV lower (3% of a mean formation energy) in 6 of them, by at most 0.8 eV. The larger ones among them had had about 50 to 65 starts on PET-MAD, where later ones have 112."], "first_starts_that_became_something_else_on_PET-MAD": {"RuF3* + F*": 17}, "adsorption_energy_eV": {"reaction": "RuF4(g) → RuF4*", "unpaired_electrons_in_the_gas": 4, "rev-vdW-DF2": -5.24, "r²SCAN+rVV10": -5.11, "optB88-vdW": -5.46, "RPBE": -3.62, "range": "1.84 eV, 38% of their mean size (0.35 eV without RPBE)", "signs": "agree"}, "formation_energy_eV": {"reaction": "Ru(solid) + 4 HF(g) → RuF4* + 2 H2(g)", "rev-vdW-DF2": -1.17, "r²SCAN+rVV10": -1.54, "optB88-vdW": -1.75, "RPBE": -0.05, "range": "1.70 eV, 151% of their mean size (0.58 eV without RPBE)", "signs": "agree"}, "desorption": {"about": "Whole, by detailed balance with an ideal gas, assuming that every collision sticks with no barrier, on 15 sites a nm². It may react sooner. The adsorbate's atoms vibrate harmonically on a rigid slab, with imaginary modes and those under 50 cm⁻¹ raised to that, which understates the entropy of what is loosely bound.", "°C": [200, 300, 400], "rev-vdW-DF2_zero_point_change_on_adsorbing_eV": 0.02, "free_energy_of_adsorption_at_10_Pa_eV": {"rev-vdW-DF2": [-3.76, -3.46, -3.16], "r²SCAN+rVV10": [-3.63, -3.33, -3.04], "optB88-vdW": [-3.98, -3.68, -3.39], "RPBE": [-2.14, -1.84, -1.55]}, "log10_rate_constant_per_s": {"rev-vdW-DF2": [-36.2, -26.7, -20.0], "r²SCAN+rVV10": [-34.9, -25.5, -19.0], "optB88-vdW": [-38.6, -28.6, -21.7], "RPBE": [-19.0, -12.4, -7.9], "range": [19.6, 16.2, 13.8], "range_without_RPBE": [3.7, 3.1, 2.7]}}, "in_rev-vdW-DF2": {"bonded": "Ru to 4 Al and 1 Ru; F to 1 Al (×4)", "bonds_to_the_slab_Å": {"Ru1–Ru(s)": [2.3], "Ru1–Al(s)": [3.15, 3.15, 3.15, 3.15], "F2–Al(s)": [1.85], "F3–Al(s)": [1.85], "F4–Al(s)": [1.85], "F5–Al(s)": [1.85]}, "own_bonds_Å": {"Ru1–F2": 2.09, "Ru1–F3": 2.09, "Ru1–F4": 2.09, "Ru1–F5": 2.09}, "bader_charge_e": -2.22, "bader_charges_e": {"Ru1": 1.0, "F2": -0.81, "F3": -0.81, "F4": -0.81, "F5": -0.81}, "work_function_eV": {"clean": 4.91, "with_it": 5.13}, "d_band_centre_of_the_bonded_atoms_when_clean_eV": -0.83, "moment_of_the_cell_μB": 0.28, "largest_move_of_a_slab_atom_Å": 0.32, "wavenumbers_cm-1": "75 87 94 141 173 202 215 327 328 347 355 372 378 388 399", "poses_and_their_eV_above_it_on_the_structures_mesh": [["Ru to 4 Al and 1 Ru; F to 1 Al (×4)", 0.0], ["Ru to 2 Al and 2 Ru; F to 1 Ru (×2); F to 1 Al (×2)", 0.47], ["Ru to 1 Al and 2 Ru; F to 1 Al (×3); F to 1 Ru", 0.47], ["Ru to 2 Al and 2 Ru; F to 1 Al (×2); F to 1 Ru (×2)", 0.79]], "structure_Å": "Ru1 0.00 0.00 1.98; F2 0.46 -2.04 2.05; F3 -2.08 -0.24 2.05; F4 2.08 0.24 2.05; F5 -0.46 2.04 2.05; Al(s) -0.85 2.52 0.31; Al(s) 2.66 0.04 0.30; Al(s) -2.66 -0.04 0.31; Al(s) 0.85 -2.52 0.30; Ru(s) 0.00 0.00 -0.32"}, "doubts": ["Some of these results are doubtful; see the notes after them."], "notes_on_the_results": {"doubts": ["It has a moment, but r²SCAN+rVV10 would make the whole slab a magnet. So that method ran without spin, and its energy includes rev-vdW-DF2's change with spin, of -0.00 eV.", "In DFT 1 of its 5 starts didn't stay whole, and the lowest of those became RuF3* + F*, so this minimum may be a high and short-lived one, whose energy is no guide to how strongly the face binds it."]}, "run_times": ["a search for a fragment's poses with the learned potential PET-MAD (69 atoms): 454 s on 16 vCPUs (Intel Xeon).", "relaxations with a learned potential, and not DFT (69 atoms): 24 s on one shared H100.", "rev-vdW-DF2 relaxation of a slab, 6 runs (64 to 69 atoms): 22 to 905 s each on 16 vCPUs (AMD EPYC, Intel Xeon).", "rev-vdW-DF2 single point on a slab, with a search for lower electronic states, 4 runs (64 to 69 atoms): 38 to 566 s each on 16 vCPUs (AMD EPYC, Intel Xeon).", "r²SCAN+rVV10 single point on a slab, with a search for lower electronic states, 2 runs (64 to 69 atoms): 60 to 160 s each on 16 vCPUs (AMD EPYC, Intel Xeon).", "optB88-vdW single point on a slab, with a search for lower electronic states, 2 runs (64 to 69 atoms): 61 to 179 s each on 16 vCPUs (AMD EPYC, Intel Xeon).", "RPBE single point on a slab, with a search for lower electronic states, 2 runs (64 to 69 atoms): 22 to 504 s each on 16 vCPUs (Intel Xeon).", "rev-vdW-DF2 force constants of an adsorbate by finite differences in the DFT code (69 atoms): 617 s on 16 vCPUs (AMD EPYC)."]}